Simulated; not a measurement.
{"formula": "HfTi6Nb", "space_group": "Amm2", "property": "relaxed structure and formation energy", "method": {"name": "r²SCAN", "program": "dft", "known_error": "On alloys and other crystals with few anions or none in our tests, it missed measured formation enthalpies by 0.05 eV per atom and volumes by 1.5% on average. Its competing phases and elements may have used any of our builds. Put on one zero, their energies agreed within 0.13 meV per atom in nine of ten, but about one magnetic run in fifty ended in another state."}, "notes": ["A learned potential took the relaxation's first steps, and DFT finished it. No distortion of lower symmetry was looked for, except any that an order of spins or orbitals brings, so the crystal may be unstable against one.", "The values with spin–orbit coupling rest on a further run, with no atom moved and the spins started along c. All the others leave it out.", "The hull is built from a list of measured and predicted phases of these elements, in the same method. Most of those were relaxed by a learned potential and then loosely by DFT, which in a few left the potential's cell as it was.", "In our tests the cohesive energies of 22 transition metals missed by 0.4 eV per atom on average, and a compound carries its elements' errors in proportion.", "The states at the Fermi level are averaged over about 0.1 eV.", "A label such as Ti1 counts that element's sites, in the structure's order.", "The formation energy is relative to hcp Hf, ω-Ti (lower in r²SCAN than its usual form) and bcc Nb.", "Our list of phases has no other structure of this formula, so none was compared.", "A non-collinear magnetic order, of which none was calculated, may be lower.", "r²SCAN can give a metal moments that are too large, or that the real one lacks, and can choose the wrong order."], "values": {"formation_energy_eV_per_atom": 0.074, "energy_above_hull_meV_per_atom": 80, "cohesive_energy_eV_per_atom": 5.04, "band_gap_eV": 0.0, "states_at_fermi_level_per_eV_per_atom": 1.0, "unenhanced_sommerfeld_coefficient_mJ_per_K2_per_mol_of_atoms": 2.36, "density_g_per_cm3": 6.43, "volume_Å3_per_atom": 18.04, "magnetic_order": "antiferromagnetic", "kind_of_order_is_decided_in_this_method": true, "net_moment_μB_per_formula_unit": 0.0, "formation_energy_with_spin_orbit_eV_per_atom": 0.071, "band_gap_with_spin_orbit_eV": 0.0, "states_at_fermi_level_with_spin_orbit_per_eV_per_atom": 1.01, "dimensions_of_bonding": 3, "is_polar": true, "nearest_neighbours_Å": {"Ti–Nb": 2.78, "Ti–Ti": 2.78, "Hf–Ti": 2.85}, "neighbours": {"Hf": "12 Ti at 2.85 to 3.05 Å and 2 Nb at 3.61 Å", "Ti1": "8 Ti (4 at 2.78, 2 at 2.85 and 2 at 2.92 Å) and 2 Hf at 3.00 Å", "Ti2": "8 Ti (2 at 2.87, 2 at 2.89 and 4 at 3.03 Å), 2 Nb at 2.96 Å and 2 Hf at 3.05 Å [distorted cuboctahedron]", "Ti3": "9 Ti at 2.78 to 3.38 Å, 2 Nb at 2.83 and 2.95 Å and 2 Hf at 2.85 and 2.92 Å", "Ti4": "2 Nb at 2.78 Å, 9 Ti at 2.85 to 3.38 Å and 2 Hf at 3.03 Å", "Nb": "10 Ti at 2.78 to 2.96 Å and 2 Hf at 3.61 Å"}, "lowest_mixture_of_other_formulas": [{"formula": "Ti", "share_of_atoms": 0.5}, {"formula": "HfTi2", "space_group": "P6/mmm", "share_of_atoms": 0.375, "formation_energy_eV_per_atom": -0.017, "structure_is_from": "OQMD"}, {"formula": "Nb", "share_of_atoms": 0.125}], "energy_above_that_mixture_meV_per_atom": 80}, "structure": {"cell": {"a": 4.499, "b": 7.16, "c": 8.959}, "sites": [["Hf", "2a", 0, 0, 0], ["Ti", "2b", 0.5, 0, 0.2222], ["Ti", "2b", 0.5, 0, 0.7698], ["Ti", "4d", 0, 0.2168, 0.2763], ["Ti", "4e", 0.5, 0.216, 0.4992], ["Nb", "2a", 0, 0, 0.5557]], "relaxed_in": "r²SCAN", "before_relaxation": {"source": "a calculated one from the Alexandria database", "space_group": "Amm2", "cell": {"a": 4.483, "b": 7.18, "c": 8.956}, "sites": [["Hf", "2a", 0, 0, 0], ["Ti", "2b", 0.5, 0, 0.2179], ["Ti", "2b", 0.5, 0, 0.7664], ["Ti", "4d", 0, 0.2167, 0.2743], ["Ti", "4e", 0.5, 0.2176, 0.4965], ["Nb", "2a", 0, 0, 0.5521]]}}, "run_times": {"relaxation_and_ground_state": ["The learned potential PET-MAD, first guess at the structure, which DFT may not use (8 atoms): 16 s on 4 vCPUs (AMD EPYC).", "r²SCAN single point, 7 runs (8 atoms): from 14 s (216 k-points, light settings) to 48 s (216 k-points, spin-polarised, light settings) on 4 vCPUs, summing to 3.5 min.", "r²SCAN single point, 11 runs (spin-polarised): from 21 s (16 atoms, 108 k-points, light settings) to 50 s (16 atoms, 324 k-points) on 16 vCPUs (AMD EPYC), summing to 5.7 min.", "r²SCAN relaxation, 3 runs: from 10 s (8 atoms, 250 k-points, 6 steps) to 99 s (16 atoms, 324 k-points, spin-polarised, 6 steps) on 16 vCPUs (AMD EPYC), summing to 3.0 min.", "r²SCAN single point with band energies (16 atoms, 324 k-points, bands at 158 k-points, spin-polarised): 1.8 min on 16 vCPUs (AMD EPYC).", "r²SCAN single point with density of states (16 atoms, 72 k-points, 576-point k-mesh for the density of states, spin-polarised): 45 s on 16 vCPUs (AMD EPYC).", "r²SCAN+SOC single point with density of states (16 atoms, 72 k-points, 576-point k-mesh for the density of states): 1.9 min on 16 vCPUs (AMD EPYC).", "Together these used 3.8 vCPU-hours."]}}